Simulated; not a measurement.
{"formula": "Hf2Mn3Ir", "space_group": "R-3m", "property": "magnetic ground state among collinear orders", "method": {"name": "r²SCAN", "program": "dft", "known_error": "On metals of V to Ni other than oxides and halides in our tests, it told rightly whether a magnet has a net moment or is an antiferromagnet in 82 of 96, made strong magnets' net moments 14% too large on average, and gave moments to 13 of 22 that have no magnetic order. Its competing phases and elements may have used any of our builds. Put on one zero, their energies agreed within 0.13 meV per atom in nine of ten, but about one magnetic run in fifty ended in another state."}, "notes": ["The moments are spins alone, and a site's is that within a sphere whose radius is about 0.4 of its atom's shortest bond.", "The values with spin–orbit coupling rest on a further run, with no atom moved and the spins started along c. All the others leave it out.", "Plain r²SCAN's moments in the antiferromagnetic metals that we tested were about right where the measured ones are large, but 1 to 2 μB too high where those are about 2 μB or less. Plain r²SCAN also gives moments, small or large, to many metals that have no magnetic order.", "r²SCAN's large moments on Mn made several metals' volumes over 5% too large in our tests."], "caution": "Some of these results are doubtful; see the notes after them.", "structure": {"cell": {"a": 5.079, "c": 12.839}, "sites": [["Hf", "6c", 0, 0, 0.3753], ["Mn", "9d", 0.5, 0, 0.5], ["Ir", "3a", 0, 0, 0]], "relaxed_in": "r²SCAN", "starting_structure": "a calculated one from the Alexandria database"}, "values": {"magnetic_order": "antiferromagnetic", "kind_of_order_is_decided_in_this_method": false, "net_moment_μB_per_formula_unit": 0.0, "site_moments_μB": {"Hf": [0.12, -0.12], "Mn": [3.09, -3.09]}, "with_spin_orbit": {"sizes_of_spin_moments_μB": {"Mn": 3.09}}, "without_it_on_the_same_k_points": {"sizes_of_spin_moments_μB": {"Mn": 3.09}}, "list_of_orders": [{"order": "spins opposed in 2/3 of the Mn–Mn pairs at 2.57 Å and 2/3 at 4.46 Å", "energy_meV_per_magnetic_atom": -28}, {"order": "the ground state's order (spins opposed in 2/3 of the Mn–Mn pairs at 2.57 Å and half at 4.46 Å)", "energy_meV_per_magnetic_atom": -21}, {"order": "parallel spins on Mn with Hf opposed", "energy_meV_per_magnetic_atom": 0}, {"order": "spins opposed in 2/3 of the Mn–Mn pairs at 2.57 Å and 1/3 at 4.46 Å", "energy_meV_per_magnetic_atom": 9.6}]}, "ground_state": {"method": "r²SCAN", "program": "dft", "energy_above_hull_meV_per_atom": 0}, "notes_on_the_results": {"notes": ["By their coarse meshes of k-points, the list's energies can be several meV off.", "The magnetic order is undecided, since the lowest states are too close to rank with confidence. One of them has a net moment of 2.6 μB per formula unit, and the values are for another. Spins are opposed in 2/3 of the Mn–Mn pairs at 2.54 Å.", "This is the lowest state found from nine collinear starts. The list's distances and energies, per Mn, are from rougher runs with fewer k-points, on the structure relaxed from parallel spins. With the two compared states relaxed and with the full k-points, this state lies 54 meV per Mn below the state whose large Mn spins are parallel. The order that is lowest in the list ends 3.1 meV per Mn above this one. The list leaves out further states, from +11.8 up.", "By our own fit to the orders' energies, the couplings compete. So a non-collinear order, which this search leaves out, may be lower.", "In its magnetic order, a distortion strains the crystal by up to 0.8% and shifts atoms by up to 0.05 Å, which is averaged out in the structure that is given."]}}